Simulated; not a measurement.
{"formula": "BaSe", "space_group": "Fm-3m", "property": "the optical frequencies, with the atoms that move in each", "method": {"name": "lattice dynamics at Γ, starting from the crystal as relaxed in optB88-vdW", "program": "VASP 6.6.1", "run_in": "optB88-vdW", "as_run": ["VASP calculated the vibrations at Γ from displacements in optB88-vdW, for the relaxed crystal."], "in_general": "The harmonic frequencies at the zone centre of the primitive cell are calculated in the ground state's own method and magnetic order, for a metal or an insulator. They leave out the longitudinal shift, anharmonicity and the rest of the zone, so they can't show that a crystal is stable. Against 15 or more crystals' measurements, r²SCAN's and HSE06's highest frequency was typically 2 or 3% off, more if soft. Our DFT code gives the force constants, or VASP the forces on displaced atoms, from which our own scripts take them. The scripts impose the crystal's symmetry and the acoustic sum rule, and find the modes."}, "notes": ["VASP calculated the vibrations at Γ from displacements in optB88-vdW, for the relaxed crystal."], "structure": {"cell": {"a": 6.62}, "sites": [["Ba", "4a", 0, 0, 0], ["Se", "4b", 0.5, 0.5, 0.5]], "relaxed_in": "optB88-vdW", "starting_structure": "a measured one from the Crystallography Open Database"}, "values": {"lowest_optical_vibration_at_Γ_in_cm⁻¹": 108, "highest_vibration_at_Γ_without_the_longitudinal_shift_in_cm⁻¹": 108}, "notes_on_the_results": {"notes": ["Optical vibrations at Γ in cm⁻¹: 108 (×3). Its kinetic energy is 63% Se and 37% Ba. In a polar crystal these are the transverse frequencies.", "Each element's frequency in cm⁻¹, if one of its atoms moved in every primitive cell, all in step, with the other atoms held, as a root mean square over sites and directions: Ba 65 and Se 86. The root mean square of all the frequencies at Γ, with the three acoustic ones as zero, is 76 cm⁻¹."]}, "run_times": {"this_calculation": ["VASP, optB88-vdW forces in one displaced cell for Γ phonons, 2 runs (2 atoms, 6×6×6 k-mesh): 24 to 28 s each on 16 vCPUs."]}}